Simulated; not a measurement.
{"formula": "BaMg2Zn", "space_group": "R3m", "property": "optical response and colour of a metal", "method": {"name": "r²SCAN", "program": "dft", "known_error": "In our tests on 21 metals, its reflectance near 633 nm missed the measured one by 4 percentage points in the median, but by 19 to 28 in copper, TiN and AuAl₂, and in an earlier test by 38 in VN."}, "notes": ["The spectrum is that of independent particles, without local fields or spin–orbit coupling. The free electrons' damping isn't calculated, but taken as 0.1 eV. The transitions between bands are smeared by 0.1 eV, and their lifetimes, which would smooth peaks and dips, are left out.", "A reflectance is a flat surface's at normal incidence, and the colour is that of its mirror reflection in daylight. They and ε are means over polarisations. The film is free-standing and has that mean ε, and the sunlight is AM1.5G. The sphere is far smaller than the wavelength, and a value for a range is a mean over photon energy. The dip is the lowest clear local minimum from 390 to 750 nm, and its place is only rough.", "These are the figures of the magnetic order that is given, and can change much with that order. The plasma energy and colour can be far off if the moments are false.", "The lowest plasmon is taken as the first energy at which ε₁ rises through zero with an ε₂ under 2, or under 5 if that zero is sharp. The strongest peak of energy loss can lie far higher. Over 8 eV ε₁ often grazes zero, so the plasmon can be many eV wide, and another zero could have counted. Its energy hasn't been tested against measurement."], "caution": "The crystal's structure or ground state is in some doubt; see the notes after the results.", "values": {"unscreened_plasma_energy_of_free_electrons_eV": 3.64, "least_unscreened_plasma_energy_over_polarisations_eV": 2.43, "polarisation_of_plasmon_and_onset": "across c", "lowest_plasmon_eV": 8.89, "interband_onset_eV": null, "reflectance_percent": {"450 nm": 58, "550 nm": 51, "633 nm": 49, "650 nm": 51}, "permittivity_at_633_nm": {"ε1": -2.7, "ε2": 10}, "dip_in_reflectance": {"wavelength_nm": 610, "reflectance_percent": 48}, "interband_ε2": {"0.5 eV": 69, "0.75 eV": 54, "1 eV": 29, "1.25 eV": 20, "1.5 eV": 13, "2 eV": 11, "3 eV": 7.7, "5 eV": 2.7}, "plasmonic_quality_−ε1/ε2_at_633_nm": 0.26, "colour_CIELAB": {"L*": 77, "a*": -1, "b*": -6, "C*": 6}, "sunlight_absorbed_by_an_opaque_piece_percent": 39, "daylight_through_a_10_nm_film_percent": 35, "width_of_hyperbolic_range_eV": 0.0, "absorption_of_a_small_sphere_in_water_um2_per_um3": {"400 to 700 nm": 22, "700 to 1350 nm": 7.2}, "mean_interband_ε2_from_800_to_2500_nm": 36}, "structure": {"cell": {"a": 4.832, "c": 18.59}, "sites": [["Ba", "3a", 0, 0, 0], ["Mg", "3a", 0, 0, 0.1943], ["Mg", "3a", 0, 0, 0.4791], ["Zn", "3a", 0, 0, 0.8094]], "relaxed_in": "r²SCAN", "starting_structure": "a calculated one from the Alexandria database"}, "ground_state": {"method": "r²SCAN", "program": "dft", "energy_above_hull_meV_per_atom": 64, "magnetic_order": "ferromagnetic", "kind_of_order_is_decided_in_this_method": false}, "notes_on_the_results": {"notes": ["The free electrons' plasma energy is 3.64 eV (4.1 across c and 2.4 along c). The plasmon is given for light polarised across c, where the crystal conducts best. With the transitions between bands, the lowest plasmon lies at 8.89 eV, where that polarisation's ε₁ rises through zero and ε₂, with the free electrons' part, is 0.28.", "Up to 8 eV, the mean ε₂ of the transitions between bands has a local peak of 71 at 0.6 eV. For light polarised across c, the ε₂ of the transitions between bands is already over 1 at 0.3 eV, the lowest energy that is looked at, so no onset is given. A clear window, in which it stays under 1 just above the plasmon, is looked for only where the plasmon lies under 5 eV.", "At 633 nm, by axis, ε is −5.2 + 11i across c and 2.3 + 8.8i along c. Depending on the polarisation, it reflects 56% across c and 36% along c, a contrast of 20 points.", "The absorption of a small sphere of it in water has no strong, clear peak between 0.5 and 5 eV, but rises to 169 μm² per μm³ by 5 eV. The sphere's plasmon needs ε₁ near −3.5 and a small ε₂.", "From 1.68 eV to 3.17 eV, ε₁ is negative for one polarisation and positive for another, and that is the widest of several such stretches. But to count as hyperbolic it has to be larger in size than ε₂ in both, and no such range is 0.05 eV wide. Within that stretch it comes nearest at 2.60 eV, where ε is −8.6 + 8.7i across c and 5.3 + 9.9i along c.", "The remaining notes are on the crystal's structure and ground state.", "Another structure of this formula, one from OQMD in space group Cmcm, lies 59 meV per atom below the crystal.", "The magnetic order is undecided, since no order with opposed spins was tried. DFT often gives a metal weak moments that the real one lacks, so this one's may not be real."]}, "run_times": {"this_property": ["r²SCAN single point with independent-particle optics (4 atoms, 1,936 k-points, 968-point k-mesh for the optics, 62 bands, k·p interpolation between the k-points, spin-polarised): 73 s on 16 vCPUs (Intel Xeon)."]}}